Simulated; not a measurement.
{"formula": "MnGa2S4", "space_group": "Pm", "property": "altermagnetism and spin splitting", "method": {"name": "r²SCAN", "program": "dft", "known_error": "Its classing of a given order agreed with a second analysis for all 137 antiferromagnets in our tests, so it is as sure as the calculated order and structure."}, "notes": ["The remaining notes are on the crystal's structure and ground state.", "r²SCAN can choose the wrong magnetic order, or give one to a crystal that really has none."], "caution": "The crystal's structure or ground state is in some doubt; see the notes after the results.", "values": {"is_altermagnet": false, "largest_spin_moment_within_a_sphere_μB": 4.14}, "structure": {"cell": {"a": 6.178, "b": 3.668, "c": 6.749, "beta": 89.73}, "sites": [["Mn", "1a", 0, 0, 0], ["Ga", "1b", 0.0244, 0.5, 0.484], ["Ga", "1b", 0.4738, 0.5, 0.7949], ["S", "1a", 0.3898, 0, 0.9881], ["S", "1a", 0.8683, 0, 0.3342], ["S", "1b", 0.3813, 0.5, 0.4818], ["S", "1b", 0.8624, 0.5, 0.8045]], "relaxed_in": "r²SCAN", "starting_structure": "a calculated one from the Materials Project"}, "ground_state": {"method": "r²SCAN", "program": "dft", "energy_above_hull_meV_per_atom": 50, "magnetic_order": "antiferromagnetic"}, "notes_on_the_results": {"notes": ["In the calculated order, spins are opposed in all of the Mn–Mn pairs at 3.67 Å. The real crystal's pattern can be another.", "It isn't an altermagnet, since a translation takes one spin's atoms to the other's, which makes the two spins' bands the same at every k-point. None of the orders that were searched is one.", "The remaining notes are on the crystal's structure and ground state.", "The crystal lies 50 meV per atom above another structure of this formula, one from the Materials Project in space group I-4.", "Without a U, the gap in r²SCAN of a compound with moments on an open d shell can be several times too narrow."]}}